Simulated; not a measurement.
{"material": "amorphous Si₉₂B₈ oxynitride with 92% N", "nominal_atomic_percent": {"B": 3.42, "N": 52.73, "O": 4.58, "Si": 39.27}, "how_its_cells_were_made": "The learned potential PET-MAD-S 1.6 cooled 6 melts of about 100 atoms (starting temperature 4000 to 4400 K) at 110 to 120 K/ps, with its pressure corrected to DFT's, to 45% of their starting temperature, and then to 300 K in a few ps. VASP, in r²SCAN+rVV10 without spin, then relaxed each glass's atoms and volume at 0 K. Springs kept the hot anions from pairing. So fast a quench leaves more disorder than a real glass has, and the composition may really crystallise or unmix.", "cell": "Number 4 of 6. One cell's values scatter about the glass's.", "atoms_in_the_cell": {"B": 4, "N": 52, "O": 4, "Si": 38}, "structure": {"method": "A learned potential's quench, last relaxed in r²SCAN+rVV10 by our DFT code.", "cubic_cell_side_angstrom": 10.204, "positions_angstrom": {"B": [[5.89, 1.13, 2.74], [3.36, 0.48, 2.89], [5.32, 4.18, 4.07], [0.37, 4.1, 8.96]], "N": [[3.63, 1.41, 9.94], [7.08, 1.48, 3.58], [6.36, 6.24, 9.44], [5.97, 0.97, 1.26], [9.46, 4.63, 5.07], [6.57, 3.98, 4.76], [9.2, 8.7, 5.45], [9.14, 7.17, 0.17], [7.62, 5.04, 1.23], [1.84, 3.65, 8.89], [7.6, 6.26, 3.91], [7.8, 2.52, 6.61], [7.33, 5.38, 6.85], [5.44, 4.76, 2.81], [1.06, 8.54, 3.41], [9.2, 3.21, 2.54], [2.93, 6.21, 9.02], [7.57, 3.62, 9.07], [10.14, 8.67, 8.22], [1.29, 3.32, 3.64], [1.96, 5.0, 6.49], [1.18, 10.05, 6.14], [6.34, 1.27, 9.03], [4.99, 7.52, 7.39], [3.16, 1.68, 6.47], [2.02, 5.81, 3.91], [9.85, 0.84, 3.68], [5.47, 1.79, 5.98], [9.85, 4.24, 7.74], [8.56, 8.8, 2.75], [3.08, 9.86, 1.73], [10.03, 5.74, 2.45], [2.4, 0.65, 4.05], [7.98, 9.32, 10.06], [1.88, 7.22, 1.42], [1.18, 1.03, 8.61], [2.85, 4.48, 1.66], [0.67, 2.38, 5.94], [8.61, 1.48, 0.99], [4.62, 0.97, 3.39], [4.43, 6.24, 0.96], [7.7, 7.82, 7.62], [9.99, 4.29, 0.07], [4.0, 3.76, 4.54], [5.29, 3.67, 0.26], [4.87, 8.58, 9.94], [1.67, 7.72, 5.89], [6.42, 7.4, 2.04], [0.43, 9.45, 0.69], [2.64, 9.02, 9.18], [3.88, 9.31, 5.37], [6.46, 8.35, 5.03]], "O": [[7.25, 0.02, 6.8], [4.21, 4.1, 7.45], [4.04, 6.66, 5.18], [1.09, 2.14, 0.81]], "Si": [[1.53, 1.3, 6.93], [1.01, 9.59, 9.21], [7.77, 5.18, 5.19], [1.67, 8.9, 1.72], [10.05, 4.32, 3.47], [8.65, 8.14, 8.96], [3.81, 7.77, 8.72], [6.8, 5.73, 2.5], [7.22, 7.88, 3.47], [5.66, 7.3, 0.51], [2.81, 6.05, 0.62], [9.79, 2.8, 0.95], [4.52, 4.62, 1.43], [5.22, 1.99, 10.2], [7.34, 0.68, 0.16], [4.86, 7.97, 5.72], [6.73, 4.61, 10.01], [2.79, 4.79, 8.01], [2.45, 6.29, 5.47], [6.9, 2.39, 5.11], [1.12, 6.75, 2.87], [9.71, 9.35, 3.91], [2.19, 9.23, 5.02], [7.66, 8.79, 6.21], [6.5, 6.62, 7.79], [8.11, 3.97, 7.6], [9.06, 8.71, 1.06], [8.59, 1.65, 2.75], [9.21, 5.61, 0.88], [4.11, 3.06, 6.18], [2.04, 2.12, 9.68], [1.0, 1.76, 4.32], [6.7, 1.42, 7.37], [3.74, 9.86, 0.09], [2.65, 4.27, 3.41], [0.45, 4.07, 6.24], [4.06, 0.82, 5.14], [0.35, 8.62, 6.57]]}}, "density": {"method": "The volume that VASP's r²SCAN+rVV10 gave after the learned potential's quench.", "known_error": "It was 4% from the measured density (root mean square) in 45 oxide glasses and dense films.", "g_per_cm3": 2.97}, "thermal_conductivity": {"method": "Calculated by the harmonic theory of Allen and Feldman, in r²SCAN+rVV10 without spin, by our plane-wave PAW DFT code. That relaxed the cell's atoms again at its volume, to 0.003 eV/Å, and found its force constants by perturbation theory, at 500 eV and Γ. They were interpolated to 4×4×4 wavevectors, with the long-ranged forces of the Born charges. A mode's diffusivity sums its couplings to the others by the heat flux, and we gave that sum's delta function a Gaussian's standard deviation of 2 meV, which is four spacings of the lower half of the modes. The modes have Bose–Einstein statistics, and the structure is frozen at every temperature. Anharmonicity, the long free paths of sound waves, any electrons' heat and a film's interfaces are left out.", "known_error": "It usually reads low, and it failed its check on films. For about 55 bulk oxide glasses at room temperature, it gave a median 0.8 of the measured value, and 0.65 to 1.1 for eight in ten. About a quarter of those were measured as diffusivities, which we multiplied by our own heat capacities. For 19 oxide and nitride films the median was 0.8 too, but that range was 0.5 to 1.6, and it predicted the changes between one laboratory's films no better than assuming none. In–Zn and In–Ga–Zn oxides read 0.45 to 0.75, and no oxide of Hf or Zr could be checked. Other temperatures are nearly unchecked, and the cold values can be much lower still, as Si₃N₄'s was at 100 K.", "cautions": ["Some of these results are doubtful; see the notes after them."], "at_300_k_w_per_m_k": 1.47, "along_x_y_and_z_at_300_k_w_per_m_k": [1.41, 1.41, 1.6], "by_temperature_w_per_m_k": {"100 K": 0.508, "150 K": 0.845, "200 K": 1.11, "250 K": 1.32, "300 K": 1.47, "400 K": 1.68, "500 K": 1.81, "600 K": 1.89}, "notes_on_the_results": {"cautions": ["In this cell, halving or doubling the Gaussian changes the value at 100 K by 22%."]}}, "dielectric_response": {"method": "Perturbation theory in r²SCAN+rVV10 by our DFT code, on a shifted 2×2×2 mesh, with the ions' part from the harmonic modes at Γ. One soft mode can dominate that part in a cell.", "known_error": "These weren't themselves checked against measurements. In 356 oxide cells both constants were a median 2% above those of a method in VASP, whose static constant erred by about 25% against measured oxides. That one was 1.6 to 1.8 times too high for five of nine films with much La or Zr, and only 0.4 to 0.6 of the four highest measured constants, those of Nb₂O₅, SrTa₂O₆, LaLuO₃ and a bismuth borate.", "electronic_dielectric_constant": 4.0, "static_dielectric_constant": 7.85, "mean_born_charges_e": {"B": 2.09, "N": -2.43, "O": -2.03, "Si": 3.31}}, "run_times": ["r²SCAN+rVV10 relaxation, perturbation theory with a field and Allen–Feldman sums in our DFT code (98 atoms): 329 s on 16 vCPUs (AMD EPYC)."]}